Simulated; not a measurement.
{"subject": "A step of wet etching: the Sn–O bond of Sn(OH)₃–OSn(OH)₂CH₃, attacked in water by H₃O⁺ (hydrolysis), with 3 further water molecules", "context": "The cluster is a free molecule that stands for one site of a tin-oxo resist, with no lattice to hold it. A metal starts with at most four neighbours here, fewer than it has in many solids, and so may react far more easily than its film. Its levels include its uptake of water, which is taken to be fast, so they aren't like for like with a nonmetal's. It can take up only the case's own few waters, which it shares with any second metal, so it may still have too few. The etchant is met in acid baths. Clusters and etchants are crossed systematically, so this needn't be a workable etch, and one step's rate isn't a film's etch rate.", "cluster_smiles": "[CH3][Sn]([OH])([OH])[O:2][Sn:1]([OH])([OH])[OH]", "etchant_smiles": "[OH3+:3]", "numbered_atoms": "1 is the centre, 2 leaves it, and 3 or an atom like it attacks. Protons on N, O, S and halogens are free to move, so the names are of the starting forms.", "total_charge": 1, "method": {"search": "A learned potential (OrbMol-v2), with a correction for the solvent that we fitted to DFT, searched at random for the complexes, intermediates and saddles, with protons passing directly or by way of the other molecules. It kept only paths on which the named etchant breaks the named bond, though a water may bind the centre too, and which leave the cluster's other bonds whole. So an attack by another of the molecules, on another bond or on a capping group may be faster. It also left out structures with a further bridge to a metal, which can be much lower. Most of that search ran on a quicker network that we taught to copy the potential, which then refined the lowest. A second search tried more of the waters on each metal, and other ways of sharing them and their protons, at the minima and saddles of the likelier paths, and a third did so again at those that then seemed to decide the barrier. DFT converged those that seemed clearly lower, and ωB97M-V chose among them. B3LYP-D4 binds each of a metal's ligands about 10 kJ/mol more weakly than ωB97M-V. That, and its liking for H₃O⁺, were then allowed for in choosing those forms, the paths and the side wells. All structures are closed shells, so no path by way of radicals, or of the solid's own electrons and holes, was searched.", "structures_and_vibrations": "B3LYP-D4 in PySCF, in a C-PCM continuum of water with SMD's radii (but at least 2 Å for metals), then converged the lowest candidates, followed each saddle downhill to both its ends by relaxations in short steps, and gave the vibrations, by differences of its forces. Its basis is def2-SVP on H to F, and def2-TZVP on heavier atoms without the main groups' f functions, with diffuse functions on N, chalcogens and halogens. Every structure, vibration and energy here is from DFT or beyond. ", "energies": "Final energies are single points by PySCF, in the def2-TZVPD basis with density fitting, in SMD's continuum of water at 25 °C, with SMD18's radii for Br and I and at least 2 Å for each metal. Elements past Kr have def2's scalar-relativistic core potentials, and there is no other relativity, no spin–orbit coupling and no counterpoise correction. The second continuum is C-PCM, with 1.2 times the van der Waals radii (1.32 Å for H, and at least 2.4 Å for metals) and no surface tensions. The values in a vacuum are on the same structures. There most ions with two or more negative charges don't bind their last electrons, which only the basis holds in. CCSD(T) is a composite estimate of its basis limit in a vacuum, with ωB97M-V's solvation energy added: Hartree–Fock in quadruple zeta, MP2's correlation extrapolated from triple and quadruple zeta (both by PySCF), and Psi4's DLPNO-CCSD(T) less its local MP2 in triple zeta, with its normal cut-offs, but for a tight one on pairs and looser ones on triples. The bases are jun-cc-pV(n+d)Z for H, B to F and Al to Cl, cc-pwCVnZ for the d block, and aug-cc-pwCVnZ less its highest diffuse shell for the heavier p block, with core potentials from Cu on. The d block's outer cores and the heavier p block's d shells are correlated, and other cores are frozen. On 14 small reactions of ours, the local approximation was 0.014 eV (0.6% of their mean size) from canonical CCSD(T) on average, and at most 0.04 eV (3%), and bound every complex a little too weakly.", "charges_and_bond_orders": "Charges, Wiberg's bond orders (both in intrinsic atomic orbitals) and frontier levels are ωB97M-V's in SMD. Atoms are numbered by their lines in that point's own structure, and angles are in degrees.", "free_energies": "A free energy adds to each method's energy the zero-point and thermal terms of a rigid rotor and harmonic oscillator, with Grimme's free-rotor entropy for soft modes, at 1 mol/L. Each state is the lowest arrangement that was found for it, with no symmetry number or entropy of conformers, so values are for one bond. Changes of conformer and of hydrogen bonds, the moves of protons away from an intermediate's centre or within the reactants' and products' complexes, and a metal's uptake of water are all taken to be fast.", "barriers_and_rates": "The barrier is the largest rise in free energy along the path, from the separate reactants, their complex, or any intermediate that is reached before that rise's top. B3LYP-D4, with estimated thermal terms, judges which minima off the path are so reached. But where such a minimum seemed deep enough to raise the barrier, and its way in lay within about 30 kJ/mol of that top, ωB97M-V at 25 °C settles it for all methods. Every method's barrier is along the path that is lowest by ωB97M-V, which needn't be its own lowest. Rates are Eyring's, with no tunnelling or recrossing. The continuum is that of pure water at 25 °C at every temperature, which is a rough stand-in for a hot or concentrated bath, and its own entropy is counted in the energy. Bringing molecules together costs a gas's entropy here, so a barrier from the separate reactants probably grows too fast with temperature, by roughly 15 kJ/mol in 100 K, and these rates give no reliable activation energy."}, "known_errors": "These calculations missed their check against measurements, in every method. On 31 measured rates of molecules in water, ωB97M-V's barriers are 13 kJ/mol (17%) off on average, which is over a hundredfold in rate. It orders 49 of 53 clearly different pairs of molecules' rates rightly, but its differences are about as far off as the measured ones are large. Against 19 etch rates of Si, Ge and their compounds, each taken as one site's barrier, it's 27 kJ/mol (30%) off, and orders only 16 of 21 clear pairs rightly, so it doesn't predict selectivities. Its 22 activation energies are 30 kJ/mol (51%) too low on average. No molecule tested an oxidation, fluoride's attack on Si, or any bond of Si or Ge but Si–O, and nothing tested HfO₂, ZrO₂, a low-k film or any III–V compound but AlN. For metals, ωB97M-V's barriers are 15 kJ/mol (29%) too low on average for eight exchanges on dissolved Al and Ga. Against nine etch rates of metals' oxides they are 44 (54%) too low, and order only 8 of 14 clear pairs rightly. Water's own path also runs in such a bath, so a barrier above water's doesn't mean that this etchant slows the step. In our own tests, three new searches in place of the one, with an earlier and less thorough way of following them up, moved 102 barriers by 4 kJ/mol (6%) on average, 13 of them by over 10, and by at most 26. Converging and vibrating the structures again in a triple-zeta basis on every atom moved 21 smaller cases' barriers by 1.2 kJ/mol (1.4%) on average, and by at most 4. The forces leave out the grid's response. Adding it, on a finer grid, moved 34 structures' free energies by 0.3 kJ/mol on average (0.4% of a typical barrier), and by at most 3.", "separate_reactants": {"about": "The zero of every level is the cluster alone at 1 mol/L, and the etchant together with its waters at 1 mol/L, each in the continuum. Its metal has taken up no more water there, so the other levels include any that it then binds.", "cluster": {"centre": "Sn6", "centre's_charge": 2.01, "centre's_neighbours": [{"atoms": "Sn6–O5", "group": "O(Sn), which leaves", "length_ang": 1.967, "bond_order": 0.71, "charge": -1.04, "hydrogen_bonds_accepted": 0}, {"atoms": "Sn6–O7", "group": "OH", "length_ang": 1.985, "bond_order": 0.7, "charge": -0.94, "hydrogen_bonds_accepted": 0, "angle_from_the_leaving_atom": 109}, {"atoms": "Sn6–O8", "group": "OH", "length_ang": 1.983, "bond_order": 0.7, "charge": -0.92, "hydrogen_bonds_accepted": 0, "angle_from_the_leaving_atom": 112}, {"atoms": "Sn6–O9", "group": "OH", "length_ang": 1.981, "bond_order": 0.7, "charge": -0.92, "hydrogen_bonds_accepted": 0, "angle_from_the_leaving_atom": 113}], "highest_filled_eV": -10.834, "lowest_empty_eV": -0.258}, "etchant_with_its_waters": {"molecules": "H₃O⁺ + 3 H₂O", "highest_filled_eV": -12.24, "imaginary_modes_counted_as_real_per_cm": ["30i"]}}, "mechanism": "hydrolysis, in which the metal's uptake of water isn't counted as a step of its own", "lowest_path_found": [{"point": "the reactants' complex", "molecules": "Sn₂CH₁₇O₁₀⁺", "free_energy_at_25_C_kJ_per_mol": {"ωB97M-V": -65.9, "PBE0-D3(BJ)": -44.6, "r²SCAN-D4": -70.6, "LC-ωPBE-D3(BJ)": -57.2, "ωB97M-V in C-PCM": -70.3}, "energy_without_thermal_terms_by_ωB97M-V_kJ_per_mol": -145.7, "centre": "Sn6", "centre's_charge": 1.97, "centre's_neighbours": [{"atoms": "Sn6–O5", "group": "OH(Sn), which leaves", "length_ang": 2.137, "bond_order": 0.41, "charge": -0.85, "hydrogen_bonds_accepted": 0}, {"atoms": "Sn6–O7", "group": "OH", "length_ang": 2.026, "bond_order": 0.6, "charge": -0.96, "hydrogen_bonds_accepted": 0, "angle_from_the_leaving_atom": 92}, {"atoms": "Sn6–O8", "group": "OH", "length_ang": 2.023, "bond_order": 0.61, "charge": -0.96, "hydrogen_bonds_accepted": 0, "angle_from_the_leaving_atom": 92}, {"atoms": "Sn6–O9", "group": "OH₂", "length_ang": 2.207, "bond_order": 0.33, "charge": -0.73, "hydrogen_bonds_accepted": 0, "angle_from_the_leaving_atom": 83}, {"atoms": "Sn6–O10", "group": "OH₂", "length_ang": 2.196, "bond_order": 0.34, "charge": -0.73, "hydrogen_bonds_accepted": 0, "angle_from_the_leaving_atom": 83}, {"atoms": "Sn6–O13", "group": "OH", "length_ang": 2.023, "bond_order": 0.61, "charge": -0.96, "hydrogen_bonds_accepted": 0, "angle_from_the_leaving_atom": 165}]}, {"point": "saddle 1", "what": "Between the two ends of its descents, Sn6–O5 breaks.", "unstable_mode_per_cm": "51i", "that_mode_mostly_changes": ["O5–Sn6"], "free_energy_at_25_C_kJ_per_mol": {"ωB97M-V": -30.9, "PBE0-D3(BJ)": -22.7, "r²SCAN-D4": -39.0, "LC-ωPBE-D3(BJ)": -26.9, "ωB97M-V in C-PCM": -30.7}, "energy_without_thermal_terms_by_ωB97M-V_kJ_per_mol": -114.9, "centre": "Sn6", "centre's_charge": 1.98, "centre's_neighbours": [{"atoms": "Sn6–O5", "group": "OH(Sn), which leaves", "length_ang": 3.385, "bond_order": 0.03, "charge": -0.91, "hydrogen_bonds_accepted": 0}, {"atoms": "Sn6–O7", "group": "OH", "length_ang": 2.011, "bond_order": 0.62, "charge": -0.88, "hydrogen_bonds_accepted": 1, "angle_from_the_leaving_atom": 68}, {"atoms": "Sn6–O8", "group": "OH", "length_ang": 2.023, "bond_order": 0.59, "charge": -0.87, "hydrogen_bonds_accepted": 1, "angle_from_the_leaving_atom": 70}, {"atoms": "Sn6–O9", "group": "OH", "length_ang": 2.026, "bond_order": 0.62, "charge": -0.95, "hydrogen_bonds_accepted": 0, "angle_from_the_leaving_atom": 83}, {"atoms": "Sn6–O10", "group": "OH₂", "length_ang": 2.185, "bond_order": 0.35, "charge": -0.73, "hydrogen_bonds_accepted": 0, "angle_from_the_leaving_atom": 88}, {"atoms": "Sn6–O13", "group": "OH", "length_ang": 1.998, "bond_order": 0.66, "charge": -0.94, "hydrogen_bonds_accepted": 0, "angle_from_the_leaving_atom": 173}]}, {"point": "the products' complex", "molecules": "SnH₉O₆⁺ + SnCH₈O₄", "free_energy_at_25_C_kJ_per_mol": {"ωB97M-V": -53.3, "PBE0-D3(BJ)": -39.9, "r²SCAN-D4": -59.3, "LC-ωPBE-D3(BJ)": -49.4, "ωB97M-V in C-PCM": -56.1}, "energy_without_thermal_terms_by_ωB97M-V_kJ_per_mol": -127.0, "centre": "Sn6", "centre's_charge": 1.98, "centre's_neighbours": [{"atoms": "Sn6–O5", "group": "OH(Sn), which leaves", "length_ang": 4.139, "bond_order": 0, "charge": -0.87, "hydrogen_bonds_accepted": 1}, {"atoms": "Sn6–O7", "group": "OH", "length_ang": 2.017, "bond_order": 0.61, "charge": -0.96, "hydrogen_bonds_accepted": 0}, {"atoms": "Sn6–O8", "group": "OH", "length_ang": 2.018, "bond_order": 0.61, "charge": -0.96, "hydrogen_bonds_accepted": 0}, {"atoms": "Sn6–O9", "group": "OH₂", "length_ang": 2.19, "bond_order": 0.34, "charge": -0.72, "hydrogen_bonds_accepted": 0}, {"atoms": "Sn6–O10", "group": "OH₂", "length_ang": 2.172, "bond_order": 0.36, "charge": -0.74, "hydrogen_bonds_accepted": 0}, {"atoms": "Sn6–O12", "group": "OH₂", "length_ang": 2.189, "bond_order": 0.34, "charge": -0.73, "hydrogen_bonds_accepted": 0}, {"atoms": "Sn6–O13", "group": "OH", "length_ang": 2.017, "bond_order": 0.61, "charge": -0.96, "hydrogen_bonds_accepted": 0}]}], "barrier": {"at_25_C_kJ_per_mol": {"ωB97M-V": 35.0, "PBE0-D3(BJ)": 21.8, "r²SCAN-D4": 31.6, "LC-ωPBE-D3(BJ)": 30.3, "ωB97M-V in C-PCM": 39.5}, "range_over_the_methods_kJ_per_mol": 17.7, "that_range_as_percent_of_ωB97M-V's_barrier": 51, "by_ωB97M-V_it_runs": "from the reactants' complex to saddle 1", "its_parts_by_ωB97M-V_kJ_per_mol": {"energy_in_a_vacuum": -41.1, "the_continuum": 72.0, "zero_point_energy": 0.2, "thermal_enthalpy": -4.4, "minus_T_times_entropy": 8.3}, "the_same_rise_by_the_structures'_B3LYP-D4_kJ_per_mol": 23.3}, "rates": [{"celsius": 25, "barrier_by_ωB97M-V_kJ_per_mol": 35.0, "log10_of_the_rate_per_second_with_1_mol_per_L_of_etchant": {"ωB97M-V": 6.7, "PBE0-D3(BJ)": 9.0, "r²SCAN-D4": 7.3, "LC-ωPBE-D3(BJ)": 7.5, "ωB97M-V in C-PCM": 5.9}}, {"celsius": 80, "barrier_by_ωB97M-V_kJ_per_mol": 36.7, "log10_of_the_rate_per_second_with_1_mol_per_L_of_etchant": {"ωB97M-V": 7.4, "PBE0-D3(BJ)": 9.4, "r²SCAN-D4": 7.9, "LC-ωPBE-D3(BJ)": 8.1, "ωB97M-V in C-PCM": 6.8}}, {"celsius": 160, "barrier_by_ωB97M-V_kJ_per_mol": 39.4, "log10_of_the_rate_per_second_with_1_mol_per_L_of_etchant": {"ωB97M-V": 8.2, "PBE0-D3(BJ)": 9.8, "r²SCAN-D4": 8.6, "LC-ωPBE-D3(BJ)": 8.8, "ωB97M-V in C-PCM": 7.7}}], "net_reaction": {"about": "That bond's reaction with the neutral reagent, between separate molecules in the continuum with no explicit water, each at 1 mol/L but for water, which is pure. Against eight measured equilibria, ωB97M-V's net reactions are 28 kJ/mol (109%) too favourable for the four in which HF replaces a borate's OH, and 6 (47%) off on average for the rest.", "smiles": "O + [CH3][Sn]([OH])([OH])[O][Sn]([OH])([OH])[OH] >> [CH3][Sn]([OH])([OH])[OH] + [OH][Sn]([OH])([OH])[OH]", "free_energy_at_25_C_kJ_per_mol": {"ωB97M-V": -7.1, "PBE0-D3(BJ)": -5.4, "r²SCAN-D4": -4.8, "LC-ωPBE-D3(BJ)": -6.7, "CCSD(T)": -2.0, "ωB97M-V in C-PCM": -2.3}, "energy_without_thermal_terms_by_ωB97M-V_kJ_per_mol": 26.0}, "starts_in_the_search": 11579, "series": ["Sn(OH)–OSn(OH)₂CH₃, with OH or CH₃ on the centre, in which what changes is the number of CH₃ groups on the centre", "Sn(OH)₃–OSn(OH)₂CH₃ with each etchant"], "structures_ang": {"the separate cluster": ["C 1.131 -0.032 -2.903", "Sn -0.026 0.594 -1.240", "O 0.807 1.828 0.129", "O -1.703 1.560 -1.751", "O -0.680 -0.876 -0.050", "Sn -0.523 -1.006 1.907", "O 0.363 0.633 2.590", "O 0.402 -2.670 2.458", "O -2.261 -1.334 2.800", "H 0.543 -0.776 -3.456", "H 2.060 -0.470 -2.515", "H 1.336 0.851 -3.522", "H 1.737 2.027 -0.071", "H -2.238 1.785 -0.972", "H 0.610 1.175 1.798", "H 1.297 -2.720 2.083", "H -2.856 -0.569 2.715"], "the reactants' complex": ["C -2.706 -0.785 -1.390", "Sn -1.030 0.442 -0.936", "O 0.632 1.597 -1.102", "O -1.484 1.415 0.833", "O 0.216 -0.972 0.079", "Sn 1.597 -0.917 1.708", "O 0.664 -2.466 2.622", "O 2.944 -2.030 0.689", "O 2.311 0.915 0.707", "O 0.135 0.489 2.549", "O -2.001 2.174 -2.174", "O -0.070 -0.356 -2.954", "O 2.875 -0.353 3.171", "H -2.988 -0.620 -2.438", "H -2.409 -1.828 -1.222", "H -3.520 -0.496 -0.712", "H 0.423 2.539 -0.999", "H -2.404 1.270 1.107", "H -0.066 -2.150 3.178", "H 2.577 -2.324 -0.159", "H 3.197 0.808 0.321", "H -0.551 0.907 1.891", "H -0.225 -1.297 -3.143", "H 0.892 -0.230 -3.012", "H -2.591 1.877 -2.888", "H -1.386 2.806 -2.586", "H 1.693 1.234 -0.046", "H -0.109 -1.879 -0.044", "H 0.546 1.216 3.045", "H 2.838 -0.987 3.905"], "saddle 1": ["C -2.711 -0.346 2.933", "Sn -1.342 -0.054 1.345", "O 0.031 -1.743 1.803", "O 0.316 1.085 1.570", "O -1.434 -0.783 -0.511", "Sn 1.747 -0.741 -1.668", "O 0.708 0.885 -2.233", "O 1.542 -2.149 -0.230", "O 1.004 -2.013 -3.058", "O 2.260 0.562 0.008", "O -0.630 2.919 -1.108", "O -2.273 1.788 0.524", "O 3.671 -0.565 -2.179", "H -2.548 0.462 3.658", "H -2.509 -1.328 3.380", "H -3.725 -0.299 2.514", "H 0.682 -1.917 1.033", "H 0.129 2.038 1.546", "H 0.115 0.656 -2.968", "H 1.272 -2.995 -0.625", "H -3.131 1.662 0.085", "H 1.482 0.785 0.646", "H 0.558 -1.642 2.614", "H -1.660 2.270 -0.139", "H -0.015 3.500 -0.634", "H -0.073 2.178 -1.472", "H 0.893 -1.574 -3.917", "H -1.213 -1.727 -0.538", "H 2.983 0.221 0.561", "H 3.874 -1.135 -2.939"], "the products' complex": ["C -3.271 0.117 -2.592", "Sn -1.519 -0.026 -1.404", "O -0.958 -1.653 -0.344", "O 0.140 1.112 -1.605", "O -1.856 0.999 0.350", "Sn 1.840 0.320 2.084", "O 1.395 0.318 4.051", "O 3.284 -1.087 2.157", "O 2.010 0.214 -0.097", "O 0.165 1.648 1.697", "O -0.515 -1.182 -3.264", "O 0.342 -1.254 1.821", "O 3.043 1.939 2.082", "H -3.528 -0.892 -2.938", "H -4.066 0.541 -1.966", "H -3.039 0.776 -3.440", "H -0.612 -2.378 -0.890", "H 0.469 1.145 -2.518", "H 0.739 1.001 4.262", "H 2.905 -1.968 2.304", "H 2.226 -0.672 -0.432", "H 0.435 2.516 1.353", "H -0.326 -1.269 2.527", "H -0.153 -1.394 0.932", "H -1.036 -1.929 -3.604", "H 0.375 -1.539 -3.102", "H 1.265 0.589 -0.693", "H -2.566 0.620 0.891", "H -0.671 1.342 1.149", "H 3.486 2.045 1.225"]}, "run_times": ["search by a learned potential (OrbMol-v2) plus a model of solvation (30 atoms): 757 s on 32 vCPUs (AMD EPYC).", "convergence of saddles, with the descents to their ends, by B3LYP-D4 in C-PCM water, in PySCF, 2 runs (30 atoms): 716 to 1,112 s each on 16 vCPUs (AMD EPYC).", "relaxation of the lowest candidates by B3LYP-D4 in C-PCM water, in PySCF, 4 runs (30 atoms): 533 to 860 s each on 16 vCPUs (AMD EPYC, Intel Xeon).", "search by a learned potential (OrbMol-v2) plus a model of solvation, 6 runs (11 to 30 atoms): 76 to 810 s each on 16 vCPUs (AMD EPYC, Intel Xeon).", "vibrations by B3LYP-D4 in C-PCM water, in PySCF, 5 runs (30 atoms): 878 to 1,709 s each on 32 vCPUs (AMD EPYC, Intel Xeon).", "def2-TZVPD single points in PySCF, in four functionals in SMD water, and in ωB97M-V also in C-PCM and a vacuum, 6 runs (30 atoms): 811 to 1,360 s each on 8 vCPUs (AMD EPYC, Intel Xeon).", "relaxation of the lowest candidates by B3LYP-D4 in C-PCM water, in PySCF (17 atoms): 384 s on 8 vCPUs (AMD EPYC).", "vibrations by B3LYP-D4 in C-PCM water, in PySCF (17 atoms): 332 s on 16 vCPUs (AMD EPYC).", "relaxation of the lowest candidates by B3LYP-D4 in C-PCM water, in PySCF, 4 runs (3 to 13 atoms): 17 to 129 s each on 4 vCPUs (AMD EPYC).", "vibrations by B3LYP-D4 in C-PCM water, in PySCF, 4 runs (3 to 13 atoms): 7 to 174 s each on 4 vCPUs (AMD EPYC, Intel Xeon).", "search by a learned potential (OrbMol-v2) plus a model of solvation, 2 runs (3 to 9 atoms): 10 to 143 s each on 4 vCPUs (AMD EPYC).", "def2-TZVPD single points in PySCF, in four functionals in SMD water, and in ωB97M-V also in C-PCM and a vacuum, 5 runs (3 to 17 atoms): 18 to 413 s each on 4 vCPUs (AMD EPYC, Intel Xeon)."]}